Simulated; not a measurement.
{"formula": "Y2BiNpO8", "space_group": "Cmmm", "property": "Mössbauer parameters", "of": {"nucleus": "237Np"}, "method": {"name": "r²SCAN", "program": "dft", "known_error": "In our tests its isomer shifts missed 6 measured ones by 6 mm/s on average, of a range of 92."}, "notes": ["The parameters are for atoms at rest. They are calculated with harder PAW data than usual. Velocities are for the γ ray of 59.54 keV. The coupling is eQVzz, for the ground level's tabulated quadrupole moment Q of +3886 mb (Stone, IAEA, INDC(NDS)-0833, 2021).", "The isomer shift is against NpAl₂, from the density at the nucleus by a straight line that is fitted to the measured shifts of 6 sites. So few sites, of which only one is in a metal, make the known error itself unsure. The one of Np(VI) was missed by 16 mm/s when it was left out of the fit. We haven't compared this nucleus's calculated couplings with measured ones.", "Spin–orbit coupling is left out, which can move the gradients at and beside Bi and Np. In our tests it moved some heavy elements' by next to nothing, and Bi's in Bi₂Se₃ by over half.", "The gradients are those of the magnetic state, whose order, uneven filling of the orbitals or slight distortion can give a site a gradient or an asymmetry that the structure's symmetry forbids.", "The line was fitted to shifts from −57 to +35 mm/s, so one outside that range may be further off.", "The remaining notes are on the crystal's structure and ground state.", "A partly filled 5f shell has several states in r²SCAN, and a calculation can end in one that is up to 0.1 eV per atom above the lowest, with another gap and another ranking of the magnetic orders.", "The ground state's moments on neptunium are the spins alone, without the orbital moments that spin–orbit coupling brings. The real moments on neptunium, and their order, may be quite different, or they may vanish.", "r²SCAN puts the filled 5f levels of neptunium too high and the empty ones too low, so the real gap may be much wider than r²SCAN's, as it was by 1.5 to 2 eV in our tests of three dioxides.", "r²SCAN can choose the wrong magnetic order, or give one to a crystal that really has none."], "structure": {"cell": {"a": 6.991, "b": 7.239, "c": 7.031}, "sites": [["Y", "4k", 0, 0, 0.251], ["Bi", "2b", 0.5, 0, 0], ["Np", "2c", 0.5, 0, 0.5], ["O", "4g", 0.1937, 0, 0], ["O", "4h", 0.2096, 0, 0.5], ["O", "8n", 0, 0.3142, 0.269]], "relaxed_in": "r²SCAN", "starting_structure": "a calculated one from the Alexandria database"}, "values": {"sites": {"Np": {"isomer_shift_mm_per_s": -59, "quadrupole_coupling_mm_per_s": null}}}, "ground_state": {"method": "r²SCAN", "program": "dft", "energy_above_hull_meV_per_atom": 81, "magnetic_order": "antiferromagnetic"}, "notes_on_the_results": {"notes": ["At Np the calculation gives a quadrupole coupling eQVzz of +93.33 mm/s, from Vzz = +47.7 along b and η = 0.90, with Vzz in 10²¹ V/m².", "No quadrupole coupling is given as a value, since the f shell may be partly filled, and this calculation can't be relied on for which of its orbitals are filled.", "No hyperfine field is given, since at Np it usually comes mostly from the 5f electrons' orbital moment, which needs spin–orbit coupling."]}, "run_times": {"this_property": ["r²SCAN single point with electric field gradients (24 atoms, 108 k-points, spin-polarised, 800 eV cutoff): 67 s on 16 vCPUs (AMD EPYC)."]}}